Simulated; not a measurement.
{"what": "The passage of one Zn atom through graphene with a divacancy whose 4 rim atoms are replaced by N and O in turn.", "series": ["Metals through graphene with a divacancy whose 4 rim atoms are replaced by N and O in turn (the metal changes)", "Zn through openings in graphene (the opening changes)"], "method": "Plane-wave PAW DFT in our DFT code, with a smooth cutoff about 540 eV, Gaussian smearing of 0.05 eV, a dipole correction and a search for lower electronic states at each minimum and top. Structures, and every value that names no other method, are from r²SCAN+rVV10 on a shifted 2×2 k-mesh, at its own lattice constant. The values of HSE06+rVV10, rev-vdW-DF2, RPBE are single points at those structures, and not their own minima or saddles. HSE06's rVV10 has our DFT code's own fitted damping. RPBE has no dispersion. Each value under energies includes the change that r²SCAN+rVV10 gave on a shifted 4×4 k-mesh. The periodic cell is neutral, with one guest, and the sheet free-standing, with no substrate, metal film or field. Energies are static, with no zero-point or thermal terms, and with collinear spin and no spin–orbit coupling.", "search": "The learned potential PET-MAD-S 1.6 proposed the structures: it dropped the atom on up to ten spots of each face (or of one, where they're alike) and put it at 16 random places in the sheet, all within 2.5 Å of the defect's middle. The minima and tops given here were then relaxed in r²SCAN+rVV10, with every atom free and the cell fixed, the tops by a climbing elastic band. The atom was also dropped into the widest channel in r²SCAN+rVV10 itself. The path is the lowest over all those hops, which may be joined through copies by symmetry. Hops that looked far lower than the highest weren't climbed. No path was tried on which the atom stays behind in place of one of the sheet's, so a lower route may exist.", "lab_check": "The barriers are unchecked, as we found no measured one for a metal's passage through a known opening. Against related measurements, mostly on supported sheets or bulk crystals, r²SCAN+rVV10 missed two of our marks. Taking a top under the free atom's energy plus 0.3 eV as passable, it gave 4 of 5 reported outcomes (3 of them inferred with DFT's help), but not the only one that was blocked, Au at bilayer silica. For K on graphene it gave a binding 46% (0.46 eV) stronger, and a height just over 7% lower, than those on graphite, against marks of 25% and 7%. It met our marks on 6 bond lengths in graphene's holes (1.2% off on average; 4 are EXAFS fits of N-doped carbon powders) and on adatoms' sites and magnetism (5 of 6 right, but not Co's site).", "known_errors": "The search can miss a lower path or minimum. A second one, with other random starts and twice the effort, moved 5 of 58 random cases' barriers by over 0.1 eV: one down by 0.4 eV (53%), and four up by 8 to 14%. Another learned potential led DFT to a barrier over 0.1 eV lower in 2 of 27 (by 4 to 5%), and to such a deeper minimum in 1 of 28 (by 7% of its binding). Cells about twice as large moved 10 barriers by 0.05 eV on average (1.5% of their mean, but 45% of the smallest), and their binding energies by up to 7%, though the cases that depend most on the k-mesh weren't among them. In 4 cases VASP, on the same structures, differed by up to 0.02 eV in the barrier (at most 8%) and up to 0.13 eV in the binding energy (29% of that one).", "definitions": "A minimum counts if the guest has pulled none of the sheet's atoms from its place and lies within 3.3 Å of the defect's axis, or else only where no other was found. A landing is the lowest such one that an atom dropped from that side relaxed into, which can lie within the sheet, or at which the proposed paths stopped at over 0.5 Å from the middle on that side, if the way from there has the same top. A barrier is the path's top over that landing, so it leaves out the energy to get away again afterwards. The binding energy is the free atom's and the empty sheet's, less that of the deepest minimum that counts, which needn't lie on the path. A height is over the sheet's middle plane, as that lies about the atom. The solid metal is hcp Zn.", "empty_sheet": {"cell": "C66O2N2", "unstrained_lattice_constant_A": 2.455, "faces_are_alike": true, "widest_straight_channel_radius_to_the_nuclei_A": 1.89, "buckling_A": 0.01, "cell_moment_muB": {"r²SCAN+rVV10": 0.0, "HSE06+rVV10": 0.0, "rev-vdW-DF2": 0.0, "RPBE": 0.0}, "work_function_of_the_upper_face_eV": 4.34, "about": "This is the lowest form that was found from starts near the plain cut. One whose atoms have hopped to other sites could be lower.", "largest_move_as_the_opening_relaxed_A": 0.11}, "free_atom_moment_muB": {"r²SCAN+rVV10": 0.0, "HSE06+rVV10": 0.0, "rev-vdW-DF2": 0.0, "RPBE": 0.0}, "outcome": "A trap lies on the path, out of which the atom has to climb about 0.5 eV in r²SCAN+rVV10, more than the barrier from above. A negative barrier means that those single points put the top's structure under the landing's, so that they show no barrier at that structure. In r²SCAN+rVV10 the opening holds the atom 1.1 eV more tightly than the perfect sheet does, so getting away costs more than passing.", "energies": {"barrier_from_above_eV": {"r²SCAN+rVV10": -0.02, "HSE06+rVV10": 0.0, "rev-vdW-DF2": -0.03, "RPBE": 0.0}, "binding_energy_eV": {"r²SCAN+rVV10": 1.23, "HSE06+rVV10": 1.15, "rev-vdW-DF2": 0.48, "RPBE": -0.35}, "top_over_the_free_atom_eV": {"r²SCAN+rVV10": -0.71, "HSE06+rVV10": -0.48, "rev-vdW-DF2": -0.11, "RPBE": 0.57}, "top_over_the_deepest_minimum_eV": {"r²SCAN+rVV10": 0.52, "HSE06+rVV10": 0.67, "rev-vdW-DF2": 0.37, "RPBE": 0.22}, "deepest_minimum_over_the_solid_metal_eV": {"r²SCAN+rVV10": 0.46}, "top_over_the_solid_metal_eV": {"r²SCAN+rVV10": 0.97}, "deepest_minimum_over_an_adatom_on_the_perfect_sheet_eV": {"r²SCAN+rVV10": -1.08, "HSE06+rVV10": -0.99, "rev-vdW-DF2": -0.35, "RPBE": 0.25}, "top_over_an_adatom_on_the_perfect_sheet_eV": {"r²SCAN+rVV10": -0.57, "HSE06+rVV10": -0.32, "rev-vdW-DF2": 0.02, "RPBE": 0.47}}, "agreement": {"barrier_from_above": "The 4 functionals span 0.03 eV, and agree on the sign.", "binding_energy": "The 4 functionals span 1.58 eV (128% of r²SCAN+rVV10's value), and differ in sign.", "top_over_the_free_atom": "The 4 functionals span 1.28 eV (180% of r²SCAN+rVV10's value), and differ in sign."}, "landing_from_above": {"height_A": 1.05, "nearest_neighbours_A": {"N": [2.1, 2.1], "O": [2.23, 2.23]}, "guest_hirshfeld_moment_muB": 0.66, "guest_bader_charge_e": 0.74, "largest_move_of_a_sheet_atom_A": 0.14, "cell_moment_muB": {"r²SCAN+rVV10": 1.0, "HSE06+rVV10": 1.0, "rev-vdW-DF2": 0.98, "RPBE": 0.98}, "work_function_of_the_upper_face_eV": 3.98}, "deepest_minimum": {"height_A": 0.0, "nearest_neighbours_A": {"N": [1.89, 1.89], "O": [1.99, 1.99]}, "guest_hirshfeld_moment_muB": 0.0, "guest_bader_charge_e": 1.29, "largest_move_of_a_sheet_atom_A": 0.23, "cell_moment_muB": {"r²SCAN+rVV10": 0.0, "HSE06+rVV10": 0.0, "rev-vdW-DF2": 0.0, "RPBE": 0.0}, "work_function_of_the_upper_face_eV": 3.7}, "top_of_the_path": {"height_A": 0.97, "nearest_neighbours_A": {"N": [2.06, 2.06], "O": [2.19, 2.19]}, "guest_hirshfeld_moment_muB": 0.57, "guest_bader_charge_e": 0.81, "largest_move_of_a_sheet_atom_A": 0.15, "cell_moment_muB": {"r²SCAN+rVV10": 0.99, "HSE06+rVV10": 1.0, "rev-vdW-DF2": 0.9, "RPBE": 0.92}, "about_the_moments": "On the finer k-mesh r²SCAN+rVV10 gives the cell 0.69 μB, so these moments, and the splitting of any levels, come partly from the coarser one.", "work_function_of_the_upper_face_eV": 3.93, "energy_of_bending_the_sheet_alone_eV": 0.28}, "path": {"about": "From above to below, in r²SCAN+rVV10, without the finer mesh. Energies count from the landing from above, and the images' include the smearing's entropy.", "steps": [{"minimum_eV": 0.0, "height_A": 1.05, "nearest_neighbours_A": {"N": [2.1, 2.1], "O": [2.23, 2.23]}}, {"hop": "climbed", "top_eV": 0.01, "images_height_A": [1.05, 0.97, 0.17, -0.17, -1.05], "images_eV": [0.0, 0.0, -0.49, -0.49, 0.0], "images_cell_moment_muB": [1.0, 1.0, 0.0, 0.0, 1.0], "its_dips_relaxed": [{"minimum_eV": -0.5, "height_A": -0.03, "nearest_neighbours_A": {"N": [1.88, 1.89], "O": [1.99, 1.99]}}]}, {"minimum_eV": 0.0, "height_A": -1.05, "nearest_neighbours_A": {"N": [2.1, 2.1], "O": [2.23, 2.23]}}], "crosses_this_far_from_the_axis_A": 0.0}, "structures": {"about": "Cartesian positions in Å, from r²SCAN+rVV10, of the guest and of 24 of the sheet's atoms about its way.", "cell": [[14.728, 0.0, 0.0], [-7.364, 12.755, 0.0], [0.0, 0.0, 14.0]], "empty": ["C -1.78 2.49 0.00", "O -0.57 1.84 0.00", "C -1.82 3.90 0.00", "C 1.82 -3.90 0.00", "O 0.57 -1.84 0.00", "C 1.78 -2.49 0.00", "N 1.84 0.41 0.00", "C 2.99 -0.27 0.00", "C 0.62 2.51 0.00", "C 1.84 1.75 0.00", "C 0.63 3.90 0.00", "C 2.97 -1.73 0.00", "C 4.28 0.38 0.00", "C 3.06 2.50 0.00", "C 4.29 1.79 0.00", "C -4.28 -0.38 0.00", "C -4.29 -1.79 0.00", "C -3.06 -2.50 0.00", "C -2.99 0.27 0.00", "N -1.84 -0.41 0.00", "C -2.97 1.73 0.00", "C -0.63 -3.90 0.00", "C -1.84 -1.75 0.00", "C -0.62 -2.51 0.00"], "landing_from_above": ["Zn 0.00 0.00 1.09", "C -1.79 2.51 0.04", "O -0.56 1.86 0.00", "C -1.82 3.91 0.00", "C 1.82 -3.91 0.01", "O 0.56 -1.86 0.01", "C 1.79 -2.51 0.04", "N 1.81 0.43 0.13", "C 2.98 -0.28 0.09", "C 0.64 2.55 -0.02", "C 1.84 1.80 0.02", "C 0.63 3.93 -0.05", "C 2.97 -1.73 0.08", "C 4.26 0.37 0.04", "C 3.07 2.51 -0.02", "C 4.29 1.79 0.01", "C -4.26 -0.37 0.04", "C -4.29 -1.79 0.01", "C -3.07 -2.51 -0.02", "C -2.98 0.28 0.09", "N -1.81 -0.43 0.13", "C -2.97 1.73 0.07", "C -0.63 -3.93 -0.05", "C -1.84 -1.80 0.02", "C -0.64 -2.55 -0.02"], "deepest_minimum": ["Zn 0.00 0.00 0.01", "C -1.81 2.53 -0.09", "O -0.55 1.90 -0.20", "C -1.82 3.92 -0.09", "C 1.82 -3.92 0.09", "O 0.55 -1.90 0.22", "C 1.81 -2.53 0.10", "N 1.83 0.46 -0.08", "C 3.00 -0.29 -0.02", "C 0.67 2.59 -0.16", "C 1.85 1.83 -0.12", "C 0.63 3.96 -0.13", "C 2.97 -1.73 0.03", "C 4.25 0.37 -0.03", "C 3.08 2.52 -0.09", "C 4.29 1.79 -0.06", "C -4.25 -0.37 0.04", "C -4.29 -1.79 0.06", "C -3.08 -2.52 0.09", "C -3.00 0.29 0.03", "N -1.83 -0.46 0.09", "C -2.97 1.73 -0.03", "C -0.64 -3.96 0.13", "C -1.85 -1.83 0.12", "C -0.67 -2.59 0.16"], "top_of_the_path": ["Zn 0.00 0.00 1.01", "C -1.79 2.51 0.04", "O -0.56 1.86 0.01", "C -1.82 3.91 0.01", "C 1.82 -3.91 0.01", "O 0.56 -1.86 0.01", "C 1.79 -2.51 0.05", "N 1.81 0.44 0.14", "C 2.98 -0.28 0.10", "C 0.65 2.55 -0.03", "C 1.84 1.80 0.02", "C 0.63 3.94 -0.06", "C 2.97 -1.73 0.08", "C 4.26 0.37 0.05", "C 3.07 2.51 -0.03", "C 4.29 1.79 0.01", "C -4.26 -0.37 0.05", "C -4.29 -1.79 0.01", "C -3.07 -2.51 -0.03", "C -2.98 0.28 0.10", "N -1.81 -0.44 0.14", "C -2.97 1.73 0.08", "C -0.63 -3.94 -0.06", "C -1.84 -1.80 0.02", "C -0.65 -2.55 -0.03"]}, "run_times": ["relaxation with r²SCAN+rVV10 in our DFT code (2 atoms): 4 s on 8 vCPUs (AMD EPYC).", "starting structures, relaxed by the learned potential PET-MAD-S 1.6 (70 atoms): 54 s on 4 vCPUs (AMD EPYC).", "r²SCAN+rVV10 relaxations in our DFT code, with searches for lower electronic states, 8 runs (70 to 71 atoms): 152 to 494 s each on 16 vCPUs (AMD EPYC, Intel Xeon).", "a search for resting places and paths, by the learned potential PET-MAD-S 1.6 (71 atoms): 95 s on 8 vCPUs (Intel Xeon).", "r²SCAN+rVV10 climbing elastic band in our DFT code, with a search for lower electronic states at its top, 2 runs (71 atoms): 1,248 to 1,916 s each on 16 vCPUs (AMD EPYC, Intel Xeon).", "single points in our DFT code, with searches for lower electronic states, by r²SCAN+rVV10, rev-vdW-DF2, RPBE, 5 runs (1 to 71 atoms): 28 to 658 s each on 16 vCPUs (AMD EPYC, Intel Xeon).", "HSE06+rVV10 single point in our DFT code, started from r²SCAN+rVV10's, with searches for lower electronic states, 3 runs (71 atoms): 36 to 45 s each on one H100.", "single points in our DFT code, with searches for lower electronic states, by r²SCAN+rVV10 (70 atoms): 86 s on 16 vCPUs (AMD EPYC).", "HSE06+rVV10 single point in our DFT code, started from r²SCAN+rVV10's, with searches for lower electronic states, 2 runs (1 to 70 atoms): 15 to 43 s each on one H200.", "r²SCAN+rVV10 relaxation of the solid metal in our DFT code (2 atoms): 17 s on 8 vCPUs (AMD EPYC)."]}